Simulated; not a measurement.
{"material": "amorphous SiO₂/largely crystalline HfO₂ with an oxide layer of 75% Lu and 25% Ca", "family": "dipole layers between amorphous silica and largely crystalline hafnia", "design": {"dopant": "Ca", "codopant": "Lu", "share": 75}, "added_cations_1e14_per_cm2": {"Ca": 1.81, "Lu": 5.44}, "method": "Learned potentials made this structure. NEP89 quenched the two films, and PET-MAD relaxed them, and then, with every mass set to 25 u, melted the middle of the stack at 5000 K, held it at 3200 K for 4.5 ps, cooled it to 1400 K in 9 ps and then to 100 K, and relaxed it. r²SCAN at 500 eV (PAW, Γ point, dipole correction) then relaxed it for up to 12 steps, towards 0.12 eV/Å. Atoms tagged 0 stayed where the potentials put them, and those tagged 2 moved as one body. The undoped stacks' and crystalline oxides' values were calculated beforehand in the DFT code, with the same PAW files. A threshold shift is the vacuum step of a blank, which is the same stack with a layer of HfO₂, less this stack's.", "check_against_measurements": "This method missed its check: for six elements, differences between mean shifts were 0.32 V off, where 0.25 was allowed and predicting no change gives 0.44. That supports a large change's direction, and not its size. The other quantities are unchecked. No measured shift was compared for Ca. No measured shift was compared for Lu.", "limits": "There is no silicon channel, gate metal or fixed charge, and the layer was put at the interface by hand. The potentials have no explicit long-range electrostatics. PET-MAD's energies favour large dipoles more than r²SCAN's do, so it probably exaggerates differences between layers. The slab's free faces can set its gap. The melt's height is fixed by an assumed volume for each oxide, which the added thickness mostly repeats.", "note": "This is one small glass. Its step scatters from glass to glass by 0.6 to 1.2 V, depending on the layer, so only the mean of many is a prediction. A state's shares are as the DFT code divides it among the atoms, and another division would give other shares.", "zero_of_the_shifts": "The blank only adds HfO₂ to HfO₂, which should shift nothing, yet its vacuum step lies 0.26 ± 0.05 V from that of the stack with no layer, for an unknown cause. So the zero of these shifts is unsure by about that much, and those from the blank were mostly more negative than the measured ones.", "threshold_shift_of_all_cells_V": {"mean": -0.442, "standard_error": 0.078, "cells": 128, "mean_from_the_stack_with_no_layer": -0.178}, "r2SCAN": {"vacuum_step_hafnia_less_silica_eV": -0.534, "slab_gap_eV": 4.131, "highest_filled_state_shares": {"O": 0.91, "Si": 0.0, "Hf": 0.04, "Lu": 0.04, "Ca": 0.0}, "lowest_empty_state_shares": {"O": 0.64, "Si": 0.11, "Hf": 0.04, "Lu": 0.16, "Ca": 0.06}, "threshold_shift_V": -1.126, "largest_force_left_eV_per_angstrom": 0.993, "dopants": {"Ca": {"effective_coordination_number": 4.59, "oxygen_bond_angstrom": 2.378, "share_of_its_oxygens_on_Si": 0.8, "share_of_its_oxygens_on_Hf": 0.4}, "Lu": {"effective_coordination_number": 4.87, "oxygen_bond_angstrom": 2.197, "share_of_its_oxygens_on_Si": 0.38, "share_of_its_oxygens_on_Hf": 0.67}}, "Si_O_Si_bridges": 42, "oxygens_on_one_Si": 12, "O_O_bonds": 0}, "structure_from_the_learned_potentials": {"cell_angstrom": [10.5, 10.5, 29.0], "elements": "O O O O O O Si O O O O Si O Si O O O O O O Si Si O O O Si O O Si Si O O Si O O O Si Si O O O Si O Si O Si O O O O O Si Si Si O O Si Si O Si O Si O Si O O O Si O O O Si O Hf Hf O O Hf O Hf Hf O O Hf O O Hf O O O O O Hf Hf Hf O O O O O O Hf O Hf O O O Hf O Hf O Hf Hf Hf O O Hf O O O O O O Hf O O O O O O O O Hf O O O Hf Hf O O Hf Hf O O O Lu O O O Lu Lu Ca O O O Lu O O Lu Ca O Lu O", "tags": "0111001010010010101010111001010000101100101101000110011100100100110111011222112211222222211111112221222212221112211111212111122211211221212221111111111111111111111", "positions_angstrom": [[5.513, 0.102, 5.567], [9.582, 0.866, 9.942], [10.274, 6.375, 12.321], [6.067, 7.013, 10.485], [1.048, 9.253, 6.331], [4.401, 6.578, 8.456], [4.312, 3.514, 9.715], [0.268, 1.223, 5.526], [7.385, 6.001, 12.322], [9.171, 1.807, 7.512], [7.974, 6.078, 5.398], [5.216, 2.32, 12.197], [6.774, 4.021, 6.376], [9.333, 6.546, 8.14], [8.045, 0.445, 12.05], [2.059, 8.61, 8.644], [9.104, 9.795, 15.829], [5.366, 3.629, 8.458], [9.589, 6.454, 9.76], [2.837, 3.448, 9.018], [5.039, 7.714, 9.419], [8.251, 4.642, 6.177], [4.726, 4.726, 10.666], [9.97, 2.652, 15.57], [4.169, 2.857, 13.299], [6.03, 10.327, 8.581], [4.247, 4.987, 6.413], [6.374, 10.495, 10.142], [10.263, 1.562, 8.665], [2.329, 8.736, 10.215], [8.074, 7.434, 7.585], [4.642, 2.486, 6.159], [9.298, 1.867, 5.892], [9.106, 3.44, 5.455], [6.508, 3.294, 12.296], [2.879, 0.58, 6.066], [6.595, 10.294, 11.755], [10.33, 6.952, 13.874], [4.71, 0.629, 8.041], [7.489, 8.835, 5.471], [2.261, 0.76, 13.292], [4.408, 0.924, 6.451], [1.405, 7.568, 10.828], [1.573, 0.903, 11.86], [7.22, 0.104, 7.528], [6.199, 7.152, 12.214], [5.75, 8.758, 8.344], [9.016, 5.047, 7.566], [2.831, 7.26, 6.51], [1.759, 2.35, 11.141], [1.953, 10.17, 10.87], [1.318, 0.357, 6.447], [1.547, 7.996, 7.237], [1.504, 3.473, 9.984], [1.007, 7.979, 14.34], [1.188, 4.95, 10.572], [7.268, 7.373, 6.152], [4.265, 6.544, 6.834], [6.52, 8.766, 12.282], [5.257, 3.793, 6.845], [1.049, 0.831, 7.984], [8.327, 8.426, 15.39], [5.643, 7.14, 6.191], [7.098, 10.354, 5.916], [4.639, 2.212, 10.65], [3.929, 8.462, 10.358], [0.276, 7.023, 7.52], [9.207, 1.408, 11.452], [4.992, 6.599, 13.101], [0.255, 3.042, 9.09], [8.124, 0.929, 5.254], [0.371, 6.331, 10.835], [3.807, 9.84, 17.864], [0.405, 1.906, 23.315], [0.405, 7.161, 23.313], [5.658, 3.06, 23.737], [0.667, 5.037, 17.832], [5.492, 3.096, 17.026], [9.159, 8.311, 23.738], [9.156, 9.746, 22.209], [9.704, 8.867, 17.877], [1.156, 8.638, 17.286], [2.15, 8.309, 23.74], [7.405, 7.163, 23.318], [7.405, 0.657, 21.729], [3.904, 0.657, 21.727], [2.155, 4.495, 22.217], [5.656, 8.31, 23.746], [9.156, 5.869, 23.687], [7.225, 0.643, 17.429], [5.565, 4.345, 20.158], [7.204, 6.014, 18.659], [7.154, 7.758, 19.712], [2.442, 7.899, 15.805], [7.049, 0.614, 19.423], [7.376, 3.568, 17.48], [7.409, 3.383, 21.922], [3.905, 5.908, 21.732], [0.408, 5.9, 21.734], [8.408, 9.528, 19.591], [0.407, 3.374, 21.924], [3.905, 7.159, 23.318], [5.652, 0.619, 23.683], [2.154, 9.744, 22.208], [5.28, 7.201, 20.14], [0.405, 8.624, 21.915], [2.158, 5.867, 23.688], [5.657, 4.5, 22.212], [3.86, 9.076, 15.281], [3.906, 8.653, 19.442], [9.31, 4.717, 20.106], [5.655, 9.748, 22.214], [9.159, 4.498, 22.216], [7.545, 4.13, 19.456], [10.494, 0.863, 12.347], [10.335, 0.341, 18.046], [3.299, 1.558, 14.839], [5.641, 9.739, 20.152], [2.153, 3.056, 23.745], [5.037, 1.489, 15.878], [3.906, 3.382, 21.927], [2.772, 3.342, 15.346], [2.422, 7.011, 19.602], [3.759, 2.73, 19.779], [8.282, 2.192, 19.43], [9.154, 0.616, 23.682], [3.906, 8.631, 21.929], [0.405, 0.65, 21.73], [8.939, 7.804, 14.023], [2.45, 4.428, 20.12], [7.404, 5.909, 21.734], [2.292, 9.714, 19.987], [0.56, 5.933, 19.527], [9.156, 3.058, 23.742], [5.653, 5.868, 23.686], [1.985, 0.735, 16.108], [7.406, 1.913, 23.311], [3.993, 5.736, 19.393], [7.404, 8.631, 21.927], [2.154, 0.614, 23.68], [3.904, 1.909, 23.313], [1.874, 0.151, 18.103], [9.761, 7.399, 19.243], [5.412, 1.908, 18.948], [8.682, 7.481, 16.683], [6.795, 4.718, 10.803], [6.707, 8.406, 15.351], [2.638, 5.999, 15.323], [4.252, 6.951, 17.724], [0.961, 4.342, 15.936], [8.963, 1.878, 17.321], [8.66, 4.206, 13.507], [5.531, 0.738, 12.552], [6.425, 8.498, 18.03], [9.019, 2.985, 11.602], [5.498, 9.868, 16.482], [5.573, 4.745, 15.789], [2.319, 1.862, 18.913], [4.136, 4.957, 14.252], [0.179, 0.489, 14.727], [4.085, 3.998, 18.134], [6.298, 6.679, 16.825], [10.218, 5.528, 14.648]]}, "structure_after_r2SCAN": {"cell_angstrom": [10.5, 10.5, 29.0], "elements": "O O O O O O Si O O O O Si O Si O O O O O O Si Si O O O Si O O Si Si O O Si O O O Si Si O O O Si O Si O Si O O O O O Si Si Si O O Si Si O Si O Si O Si O O O Si O O O Si O Hf Hf O O Hf O Hf Hf O O Hf O O Hf O O O O O Hf Hf Hf O O O O O O Hf O Hf O O O Hf O Hf O Hf Hf Hf O O Hf O O O O O O Hf O O O O O O O O Hf O O O Hf Hf O O Hf Hf O O O Lu O O O Lu Lu Ca O O O Lu O O Lu Ca O Lu O", "tags": "0111001010010010101010111001010000101100101101000110011100100100110111011222112211222222211111112221222212221112211111212111122211211221212221111111111111111111111", "positions_angstrom": [[5.513, 0.102, 5.567], [9.518, 0.878, 9.912], [10.253, 6.449, 12.279], [6.066, 6.995, 10.451], [1.048, 9.253, 6.331], [4.401, 6.578, 8.456], [4.332, 3.511, 9.718], [0.268, 1.223, 5.526], [7.289, 5.96, 12.387], [9.171, 1.807, 7.512], [7.974, 6.078, 5.398], [5.11, 2.236, 12.186], [6.774, 4.021, 6.376], [9.333, 6.546, 8.14], [7.988, 0.46, 12.063], [2.059, 8.61, 8.644], [8.815, 9.944, 15.643], [5.366, 3.629, 8.458], [9.614, 6.476, 9.746], [2.837, 3.448, 9.018], [5.044, 7.712, 9.416], [8.251, 4.642, 6.177], [4.773, 4.663, 10.724], [9.612, 2.937, 15.39], [3.905, 2.803, 13.101], [6.03, 10.327, 8.581], [4.247, 4.987, 6.413], [6.392, 10.515, 10.127], [10.263, 1.562, 8.665], [2.34, 8.748, 10.201], [8.074, 7.434, 7.585], [4.642, 2.486, 6.159], [9.298, 1.867, 5.892], [9.106, 3.44, 5.455], [6.375, 3.201, 12.528], [2.879, 0.58, 6.066], [6.554, 10.268, 11.739], [10.146, 7.011, 13.814], [4.71, 0.629, 8.041], [7.489, 8.835, 5.471], [2.193, 0.574, 13.148], [4.408, 0.924, 6.451], [1.455, 7.558, 10.822], [1.494, 0.903, 11.759], [7.22, 0.104, 7.528], [6.137, 7.125, 12.151], [5.75, 8.758, 8.344], [9.016, 5.047, 7.566], [2.831, 7.26, 6.51], [1.76, 2.372, 11.126], [1.848, 10.18, 10.76], [1.318, 0.357, 6.447], [1.547, 7.996, 7.237], [1.504, 3.492, 9.968], [0.819, 7.969, 14.391], [1.186, 4.958, 10.582], [7.268, 7.373, 6.152], [4.265, 6.544, 6.834], [6.527, 8.735, 12.208], [5.257, 3.793, 6.845], [1.049, 0.831, 7.984], [8.072, 8.565, 15.138], [5.643, 7.14, 6.191], [7.098, 10.354, 5.916], [4.7, 2.164, 10.581], [3.943, 8.507, 10.338], [0.276, 7.023, 7.52], [9.089, 1.449, 11.398], [4.849, 6.694, 12.997], [0.246, 3.048, 9.091], [8.124, 0.929, 5.254], [0.381, 6.358, 10.824], [3.462, 9.787, 17.635], [0.097, 2.058, 23.025], [0.097, 7.313, 23.023], [5.35, 3.211, 23.446], [0.52, 5.36, 17.544], [5.189, 3.144, 16.757], [8.851, 8.463, 23.448], [8.848, 9.898, 21.919], [9.411, 8.96, 17.63], [0.856, 8.695, 17.11], [1.842, 8.461, 23.449], [7.097, 7.314, 23.028], [7.097, 0.809, 21.438], [3.596, 0.809, 21.436], [1.847, 4.647, 21.926], [5.348, 8.462, 23.456], [8.848, 6.02, 23.396], [6.853, 0.657, 17.148], [5.259, 4.464, 19.864], [6.909, 6.039, 18.33], [6.885, 7.783, 19.396], [2.412, 7.697, 15.929], [6.756, 0.709, 19.141], [7.08, 3.586, 17.159], [7.101, 3.535, 21.632], [3.597, 6.06, 21.441], [0.1, 6.052, 21.444], [8.073, 9.608, 19.292], [0.099, 3.526, 21.634], [3.597, 7.311, 23.028], [5.344, 0.771, 23.393], [1.846, 9.896, 21.918], [4.964, 7.269, 19.772], [0.097, 8.776, 21.625], [1.85, 6.018, 23.398], [5.349, 4.651, 21.922], [3.593, 8.94, 15.078], [3.567, 8.789, 19.336], [9.004, 4.814, 19.794], [5.347, 9.899, 21.924], [8.851, 4.649, 21.925], [7.253, 4.161, 19.138], [10.418, 0.983, 12.275], [10.052, 0.405, 17.849], [2.988, 1.62, 14.662], [5.333, 9.852, 19.865], [1.845, 3.208, 23.454], [4.703, 1.489, 15.694], [3.598, 3.534, 21.637], [2.489, 3.393, 15.099], [2.142, 7.15, 19.32], [3.476, 2.834, 19.52], [8.024, 2.242, 19.084], [8.846, 0.768, 23.392], [3.598, 8.782, 21.639], [0.097, 0.802, 21.44], [8.849, 8.038, 13.799], [2.156, 4.541, 19.829], [7.096, 6.061, 21.444], [1.949, 9.858, 19.776], [0.227, 6.097, 19.275], [8.848, 3.21, 23.451], [5.345, 6.02, 23.396], [1.669, 0.736, 15.868], [7.098, 2.065, 23.021], [3.678, 5.819, 19.055], [7.096, 8.783, 21.637], [1.846, 0.766, 23.39], [3.596, 2.061, 23.022], [1.564, 0.216, 17.853], [9.327, 7.472, 19.007], [5.149, 2.043, 18.706], [8.404, 7.581, 16.399], [6.91, 4.504, 10.982], [6.467, 8.496, 15.033], [2.376, 5.936, 15.049], [3.87, 6.882, 17.264], [0.766, 4.472, 15.746], [8.669, 1.805, 16.941], [8.418, 3.978, 13.8], [5.432, 0.656, 12.526], [6.118, 8.479, 17.715], [8.742, 3.023, 11.445], [5.183, 9.844, 16.241], [5.292, 4.74, 15.487], [2.091, 1.945, 18.587], [3.877, 4.989, 13.911], [0.263, -0.313, 14.397], [3.785, 4.07, 17.846], [6.071, 6.684, 16.463], [9.854, 5.615, 14.576]]}, "run_times": ["melt and quench of 2 cells with the learned potential PET-MAD, 64 runs (163 atoms): 2,431 to 6,362 s each on 4 vCPUs (AMD EPYC, Intel Xeon).", "r²SCAN relaxation, 128 runs (163 atoms): 152 to 1,458 s each on 16 vCPUs (AMD EPYC, Intel Xeon).", "HSE06 single point, 4 runs (163 atoms): 861 to 1,273 s each on 16 vCPUs (AMD EPYC, Intel Xeon)."]}